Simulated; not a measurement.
{"formula": "Sr2ScF7", "space_group": "P2_1/c", "property": "lattice thermal conductivity", "of": {"temperature_K": 600}, "method": {"name": "the phonons' Boltzmann equation with three-phonon, four-phonon and isotope scattering, and wave-like tunnelling between branches, on forces from r²SCAN", "program": "The DFT code, phono3py 4.13 and FourPhonon 1.3, with our own scripts for the force constants", "known_error": "In our tests near 300 K, some in PBEsol, crystals that were too anharmonic for this method or had imaginary modes came out at 0.3 to 4 times the measured value."}, "notes": ["The crystal is taken as perfectly ordered, and any mixing of its elements on one kind of site, as in a solid solution, would usually lower the conductivity, and greatly if their masses differ widely.", "An element's sites are numbered in the order in which the structure lists them.", "Wavevectors q are in the reciprocal axes of the conventional cell.", "The remaining notes are on the crystal's structure and ground state.", "The gap of a halide in r²SCAN is typically 25 to 35% too narrow, by our tests."], "caution": "Some of these results are doubtful; see the notes after them.", "structure": {"cell": {"a": 5.426, "b": 12.186, "c": 8.233, "beta": 90.52}, "sites": [["Sr", "4e", 0.2369, 0.0618, 0.3238], ["Sr", "4e", 0.2366, 0.7204, 0.4469], ["Sc", "4e", 0.2791, 0.1257, 0.7854], ["F", "4e", 0.0156, 0.2457, 0.3048], ["F", "4e", 0.0166, 0.1048, 0.5918], ["F", "4e", 0.2029, 0.5381, 0.2893], ["F", "4e", 0.2067, 0.138, 0.0275], ["F", "4e", 0.3808, 0.574, 0.6279], ["F", "4e", 0.4905, 0.2309, 0.2963], ["F", "4e", 0.4908, 0.1051, 0.5762]], "relaxed_in": "r²SCAN", "starting_structure": "a calculated one from the Materials Project"}, "values": {"conductivity_W_per_m_K": null}, "ground_state": {"method": "r²SCAN", "program": "dft", "energy_above_hull_meV_per_atom": 0, "magnetic_order": "none"}, "notes_on_the_results": {"notes": ["The conductivity isn't settled, since at 600 K the calculated widths of its phonons are on average 10.0% of their frequencies, and we trust this perturbation theory only up to 8%. The fitted force constants give no imaginary phonon.", "The solution itself came to 1.23 W/(m K), as a mean over directions. That and the figures below may be far off, and count as no values. In our tests, crystals that were too anharmonic mostly came out at 0.4 to 0.9 times their measured conductivities, but CuI at 4 times. The force constants were fitted to the forces in 70 randomly displaced supercells, with Born charges found by perturbation theory with r²SCAN.", "By direction, the solution came to 1.22 W/(m K) along a, 1.21 along b and 1.27 along c.", "The heat capacity is 2.93 MJ/(m³ K). In displacements as large as classical thermal motion's, the cubic forces are 25% of the harmonic ones. The strongest bonds set that figure, which says little of a loosely held atom. Over all the modes, most of which carry little heat, the phonons' widths are on average 10.0% of their frequencies. Four-phonon collisions make 16% of the scattering of those that carry the heat.", "Half of the heat is carried by phonons below 50 cm⁻¹, and nine tenths below 195, in a spectrum that reaches 536. Half is carried by free paths of over 6.5 nm, in modes that hold 0.46% of the heat capacity. Half is carried by phonons that are faster than 2.8 km/s, and half by those that live longer than 2.0 ps. These medians follow whichever modes still carry the heat, so more scattering can raise them.", "By frequency, in steps of 50 cm⁻¹ from zero, the shares of the heat are 50, 31, 7, 2, 1, 2, 1 and 1%, with 4% above 400. By branch, counted from the lowest at each wavevector, the first 6 carry 23, 23, 15, 5, 8 and 2%, and the other 114 together 24%.", "These are the 8 modes with the largest shares of the heat on this mesh of 105 wavevectors, each with its number of equivalent wavevectors, its frequency, speed and lifetime, and their joint share: branch 3 at q = (1/7, 0, 0), ×2, 40 cm⁻¹, 4.3 km/s, 4.5 ps, 4.4%; branch 3 at q = (0, 0, 1/5), ×2, 43 cm⁻¹, 5.1 km/s, 3.5 ps, 4.2%; branch 5 at q = (0, 1/3, 1/5), ×4, 67 cm⁻¹, 4.9 km/s, 1.5 ps, 3.3%; branch 2 at q = (0, 1/3, 0), ×2, 29 cm⁻¹, 3.1 km/s, 5.6 ps, 3.2%; branch 1 at q = (0, 0, 1/5), ×2, 25 cm⁻¹, 3.0 km/s, 7.6 ps, 3.2%; branch 2 at q = (0, 0, 1/5), ×2, 26 cm⁻¹, 3.2 km/s, 6.6 ps, 3.2%; branch 2 at q = (1/7, 0, 0), ×2, 28 cm⁻¹, 3.2 km/s, 5.7 ps, 3.0%; branch 1 at q = (0, 1/3, 0), ×2, 28 cm⁻¹, 3.0 km/s, 5.3 ps, 2.8%. The modes nearest Γ also stand for the longer waves that the mesh misses, so their shares, and those of the lowest frequencies, depend on the mesh. The four-phonon rates are sampled at random, so the lifetime and share of a mode that is scattered mostly that way can be far off.", "It would be 9% higher without four-phonon scattering, the same with one isotope of each element, and the same by relaxation times. Tunnelling between modes gives 58% of it, or 0.71 W/(m K), which is left out of the shares of the heat above. Our own correction for the longest sound waves, which phono3py's mesh samples poorly, gives 9% of the conductivity. In grains of 100 nm, whose walls scatter every phonon, it is 1.18 W/(m K), or 96% as much. That includes 0.71 W/(m K) of tunnelling, which was calculated again with the walls' scattering added to the modes' widths. Of the heat in those grains, tunnelling aside, half is carried below 53 cm⁻¹ and nine tenths below 224, and the lowest three branches carry 58%. With tunnelling, the conductivity within such a grain is 1.17 W/(m K) along a, 1.17 along b and 1.21 along c. Tunnelling isn't calculated again for the mean values without four-phonon scattering and with one isotope of each element, but is held at 0.71 W/(m K).", "By the fitted force constants, the lowest optical mode at Γ is 72 cm⁻¹, with 48% of its kinetic energy on F (21% on F4) and 45% on Sr (41% on Sr1); and the lowest mode of the waves that double the cell, at q = (0, 1/2, 0), is 41 cm⁻¹, moving the atoms mostly along c, with 51% of its kinetic energy on Sr (26% on Sr1 and 25% on Sr2), 36% on F and 13% on Sc. A mode can be low because its atoms are heavy, so these shares needn't show which atom is held most loosely.", "At 600 K its phonons are strongly damped. Heat then also shifts their frequencies, which is left out, and can change the value by a third or more.", "A separate calculation of its harmonic spectrum, by frozen waves, found no imaginary mode at its own wavevectors."]}, "run_times": {"this_property": ["Drawing of randomly displaced supercells: 5 s on 4 vCPUs (AMD EPYC).", "r²SCAN single point, 74 runs: from 10 s (120 atoms, 2 k-points) to 87 s (200 atoms, 6 k-points) on 16 vCPUs (AMD EPYC), summing to 30 min.", "r²SCAN DFPT permittivity and Born charges with their ground state (40 atoms, 24 k-points, further k-points of its own for the field's response): 25 s on 16 vCPUs (AMD EPYC).", "phono3py and FourPhonon, phonon Boltzmann transport with three-phonon scattering and randomly sampled four-phonon processes, after a fit of force constants to given forces (40 atoms, 105 three-phonon q-points): 21 min on 16 vCPUs (AMD EPYC).", "Together these used 14 vCPU-hours."]}}